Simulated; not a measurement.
{"molecule": "SiF3(hmds)", "what": "The cross section and rate for the ionisation of (bis(trimethylsilyl)amino)trifluorosilane by electrons, with its polarisability, in the gas", "formula": "C6H18F3NSi3", "ligands": {"hmds": "bis(trimethylsilyl)amido"}, "about": "Each species is calculated as one molecule in vacuum, in its lowest form found. Molecules are chosen to fill series, and some have never been made.", "series": ["The ions of Si(hmds)X3, in the gas", "The ions of SiF3X, in the gas"], "method": {"structure": "The lowest form found of the neutral, a singlet, from starts that the learned potential OrbMol-v2 proposed. It was relaxed in ωB97X-D3(BJ), in PySCF.", "cross_section": "The binary-encounter-Bethe (BEB) model of Kim and Rudd (Phys. Rev. A 50, 3954), a formula with no fitted constant, on the binding and kinetic energies of Hartree–Fock orbitals from PySCF 2.15.1. Those are in def2-TZVP. The level with the largest share (96%) of the orbital that ωB97X-D3(BJ)'s ion lacks is moved to ωB97M-V's vertical ionisation energy, as is any that lies above that, and the others keep Hartree–Fock's energies, which are often too deep. The rates depend strongly on those levels, so they're rougher than the peak. It's the total over all the ions that a collision gives, but leaves out excitation followed by autoionisation. Orbitals of like energies are listed together. Atoms beyond Ne have that basis uncontracted, and SBKJC core potentials, after Huo and Kim (Chem. Phys. Lett. 319, 576). Ionisation from those cores is left out.", "on_G₀W₀'s_levels": "The same sum, on ωB97X-D3(BJ)'s orbitals in that basis, with their binding energies from PySCF's G₀W₀ (density-fitted, by analytic continuation), and with no level moved. Each estimates a band of the photoelectron spectrum, without spin–orbit coupling, though beyond about 20 eV a real band often breaks up into satellites. Levels that DFT puts deeper than 40 eV only keep DFT's energies, and are marked so. A level's make-up is Löwdin's, in the free atoms' orbitals.", "dipole_and_polarisability": "ωB97M-V without its VV10 term, in PySCF, with all electrons in x2c-TZVPPall and diffuse functions. The polarisability is the electronic part alone, from the dipole in small static fields."}, "checks_against_measurements": ["On 13 measured peak cross sections of main-group molecules (etchants, CO2 and halides of Si, Ga, Ge and Sn), BEB on Hartree–Fock's levels is off by a mean of 1.54 Å² (20.6%), and it misses the limits that were set beforehand (20% in values, 50% in their differences, and 85% of those with the right sign). Its mean signed error is -9.8%, and its largest is 3.71 Å². Its differences between related molecules are 38% off, and 10 of the 11 that are clearly not zero have the right sign. On those 13, BEB on G₀W₀'s levels is off by 22.7%, and misses the limits too. On 7 more (alcohols, oxides of nitrogen and C2H2), which are too few to judge, the two are off by 12.5% and 20.6%, or 16.1% and 19.5% with a rough value for SiMe4.", "The rates, and the cross sections away from the peak, aren't checked.", "On 240 measured photoelectron bands up to 20 eV, of 50 small closed-shell molecules with no metal (matched in order), G₀W₀ is off by a mean of 0.24 eV (1.6%) and at most 1.0 eV, which passes the limit of 3% that was set beforehand. On 58 measured first bands of closed shells, many with heavy atoms, G₀W₀ is off by a mean of 0.15 eV (1.3%) and at most 0.5 eV, which passes the limit of 3% that was set beforehand. Radicals' aren't checked.", "On 16 measured polarisabilities (of hydrides, halides, three metallocenes and OsO4), ωB97M-V is off by a mean of 0.31 Å³ (3.6%), which passes the limit of 6% that was set beforehand, as do its trends. It had no case like this one, so this counts as unchecked."], "vertical_ionisation_energy_eV": {"ωB97M-V": 9.6, "PBE0-D3(BJ)": 9.21, "r²SCAN-D4": 8.95, "B2GP-PLYP-D3(BJ)": 9.63}, "Hartree–Fock_orbitals_[binding_eV,kinetic_eV,electrons]": [[11.0, 37.3, 2, "moved to the ionisation energy"], [11.9, 29.6, 6], [13.2, 32.3, 2], [13.5, 33.3, 2], [14.5, 27.7, 6], [14.5, 32.8, 2], [14.9, 26.5, 6], [15.4, 25.8, 6], [15.8, 25.1, 4], [16.3, 23.6, 2], [17.4, 41.5, 2], [17.5, 87.4, 2], [17.8, 69.7, 2], [17.9, 83.6, 2], [18.4, 64.4, 2], [18.7, 80.4, 2], [18.9, 58.0, 2], [19.5, 65.0, 2], [20.1, 74.4, 4], [22.0, 67.7, 2], [25.3, 33.0, 8], [26.5, 29.4, 4], [31.1, 44.9, 2], [43.7, 102.4, 6], [304.9, 435.9, 12], [422.8, 601.8, 2], [715.7, 1013.3, 6]], "BEB_cross_section_Å²": {"10 eV": 0.0515, "12 eV": 0.342, "15 eV": 1.87, "20 eV": 7.61, "30 eV": 17.2, "50 eV": 25.8, "70 eV": 28.1, "100 eV": 27.9, "200 eV": 22.8, "500 eV": 13.6, "1000 eV": 8.34}, "its_peak": {"eV": 81, "Å²": 28.3}, "BEB_rate_coefficient_for_Maxwellian_electrons_m³_per_s": {"kT = 2 eV": {"value": 3.3e-16, "with_the_methods'_highest_and_lowest_ionisation_energies": [3.3e-16, 4.1e-16]}, "kT = 3 eV": {"value": 3.4e-15, "with_the_methods'_highest_and_lowest_ionisation_energies": [3.3e-15, 3.7e-15]}, "kT = 5 eV": {"value": 2.7e-14, "with_the_methods'_highest_and_lowest_ionisation_energies": [2.7e-14, 2.8e-14]}, "kT = 10 eV": {"value": 1.7e-13, "with_the_methods'_highest_and_lowest_ionisation_energies": [1.7e-13, 1.7e-13]}}, "on_G₀W₀'s_levels": {"G₀W₀_levels_[binding_eV,kinetic_eV,electrons,make-up]": [[10.0, 39.9, 2, "44% N 2p, 39% C 2p"], [11.1, 30.4, 6, "66% C 2p"], [12.1, 33.1, 2, "37% C 2p, 32% N 2p"], [12.4, 34.9, 2, "39% C 2p, 32% N 2p"], [13.3, 38.3, 2, "37% C 2p, 28% N 2p"], [13.7, 30.1, 6, "57% C 2p, 37% H 1s"], [14.0, 28.4, 6, "57% C 2p, 35% H 1s"], [14.4, 37.0, 4, "48% C 2p, 27% H 1s"], [14.5, 31.3, 2, "53% C 2p, 30% H 1s"], [14.9, 32.0, 2, "50% C 2p, 29% H 1s"], [14.9, 48.6, 2, "37% F 2p, 36% C 2p"], [15.0, 62.3, 2, "57% F 2p, 24% C 2p"], [15.3, 34.4, 2, "44% C 2p, 24% H 1s"], [15.6, 70.0, 2, "73% F 2p"], [15.7, 55.9, 2, "52% F 2p, 27% C 2p"], [15.8, 48.9, 2, "40% F 2p, 31% C 2p"], [16.4, 78.2, 4, "92% F 2p"], [17.2, 53.7, 4, "50% F 2p"], [17.7, 47.9, 2, "39% F 2p, 23% N 2p"], [17.8, 76.0, 2, "87% F 2p"], [19.7, 64.9, 2, "67% F 2p"], [22.2, 33.9, 8, "51% C 2s, 37% H 1s"], [23.1, 29.8, 4, "47% C 2s, 32% H 1s"], [25.9, 44.6, 2, "57% N 2s, 20% Si 3p"], [37.3, 105.6, 4, "88% F 2s"], [38.1, 96.6, 2, "81% F 2s"], [279.0, 435.5, 12, "99% C 1s", "DFT's"], [391.6, 601.3, 2, "100% N 1s", "DFT's"], [673.9, 1012.8, 6, "100% F 1s", "DFT's"]], "BEB_cross_section_Å²": {"10 eV": 0.00463, "12 eV": 0.524, "15 eV": 2.9, "20 eV": 9.85, "30 eV": 20.6, "50 eV": 29.7, "70 eV": 32.0, "100 eV": 31.5, "200 eV": 25.5, "500 eV": 15.2, "1000 eV": 9.25}, "its_peak": {"eV": 78, "Å²": 32.1}, "BEB_rate_coefficient_for_Maxwellian_electrons_m³_per_s": {"kT = 2 eV": 4.5e-16, "kT = 3 eV": 4.5e-15, "kT = 5 eV": 3.4e-14, "kT = 10 eV": 2e-13}, "agreement": "Its first level, at 9.96 eV, is 4% above ωB97M-V's vertical ionisation energy. Its peak is 13% above that on Hartree–Fock's levels, and its rate at kT = 3 eV is 33% above theirs."}, "in_ωB97M-V": {"dipole_moment_D": 3.01, "mean_polarisability_Å³": 22.0}, "atoms_in_ωB97X-D3(BJ)_Å": "Si 0.000 0.000 0.000; F -1.418 0.707 -0.067; F 0.834 0.792 1.095; F 0.710 0.322 -1.384; C -2.073 -3.828 -0.114; Si -0.789 -2.696 -0.864; C 0.564 -3.668 -1.710; C -1.661 -1.651 -2.147; N -0.073 -1.635 0.350; Si 0.823 -2.244 1.747; C 0.269 -1.359 3.294; C 0.505 -4.066 2.017; C 2.648 -1.992 1.439; H -2.724 -3.273 0.580; H -1.645 -4.684 0.423; H -2.708 -4.224 -0.922; H 0.138 -4.339 -2.473; H 1.148 -4.283 -1.010; H 1.260 -2.980 -2.216; H -0.988 -0.962 -2.678; H -2.092 -2.334 -2.897; H -2.486 -1.066 -1.714; H -0.818 -1.470 3.434; H 0.767 -1.801 4.172; H 0.506 -0.286 3.275; H 1.181 -4.392 2.825; H -0.524 -4.258 2.351; H 0.714 -4.696 1.141; H 2.888 -0.929 1.286; H 3.242 -2.354 2.293; H 2.969 -2.547 0.542", "run_times": ["ωB97X-D3(BJ) relaxations of a neutral species, with its vibrations, and its single points in four functionals and with spin–orbit coupling, and its ions at that structure, its Hartree–Fock orbitals and its dipole in small fields, in PySCF (31 atoms): 3,293 s on 16 vCPUs (Intel Xeon).", "ωB97X-D3(BJ) single points of a neutral and its cation, with the neutral's Hartree–Fock orbitals and G0W0 levels, in PySCF (31 atoms): 386 s on 16 vCPUs (Intel Xeon)."]}